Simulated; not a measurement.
{"formula": "TiRh5As", "space_group": "P4/mmm", "property": "orbital make-up of the electronic states", "method": {"name": "r²SCAN, with Löwdin's projections of the states", "program": "our DFT code", "known_error": "In our tests on 61 crystals, our DFT code and VASP agreed within 0.05 eV on a centre and 1 point on a share nine times in ten, but another choice of orbitals often changes a share by 10 to 60% of itself, and typically moves a centre by 0.1 eV, or by 0.3 for an early metal's d and 0.7 for a metal's p."}, "notes": ["Our DFT code projects the states on free atoms' orbitals, made orthogonal by Löwdin's method, and our own script averages over energy, so counts and shares are approximate.", "A shell's centre is the mean energy of the middle 80% of its filled states, over all its element's atoms, and its marks are the means around their 10% and 90% points. Its count includes its share of the bonds, so a formally empty shell has one too.", "Energies are from the Fermi level, and states are counted down to −12 eV, or −17 for Ti 3d, As 4s and As 4p. A shell may have gaps between its marks, so its centre is a mean and needn't be a level. Weight in a distant band can pull a mark far out, and the centre too.", "Densities of states are of both spins, and are converged to about 5%, except beside narrow peaks and in dips. Those at the Fermi level are averaged over about 0.1 eV, so beside a steep edge they take in its tail.", "The rest of the states lies in shells that aren't named, such as most elements' outer s, or in no orbital, as between the atoms. Most metals' empty p shells aren't projected on, so their neighbours' counts and shares take in part of that weight."], "values": {"filled_shells": {"Ti 3d": {"electrons_per_atom": 2.7, "centre_eV": -2.26, "lower_mark_eV": -4.4, "upper_mark_eV": -0.5}, "Rh 4d": {"electrons_per_atom": 8.2, "centre_eV": -2.64, "lower_mark_eV": -4.9, "upper_mark_eV": -0.7}, "As 4s": {"electrons_per_atom": 1.5, "centre_eV": -12.51, "lower_mark_eV": -13.0, "upper_mark_eV": -6.9}, "As 4p": {"electrons_per_atom": 3.4, "centre_eV": -4.96, "lower_mark_eV": -6.5, "upper_mark_eV": -1.3}}, "states_at_the_fermi_level_per_eV_per_atom": 0.58, "mean_states_per_eV_per_atom_in_ranges_from_the_fermi_level": {"−1.5 to 0 eV": 1.17, "−0.3 to 0 eV": 0.7, "0 to 0.3 eV": 0.74, "0 to 1.5 eV": 0.41}, "shares_at_the_fermi_level_percent": {"Rh 4d": 74, "Ti 3d": 8, "As 4p": 4, "As 4s": 1, "the rest": 13}, "states_at_the_fermi_level_per_eV_per_atom_of_its_element": {"Ti 3d": 0.33, "Rh 4d": 0.6, "As 4s": 0.053, "As 4p": 0.16}}, "structure": {"cell": {"a": 3.902, "c": 6.728}, "sites": [["Ti", "1a", 0, 0, 0], ["Rh", "1c", 0.5, 0.5, 0], ["Rh", "4i", 0, 0.5, 0.277], ["As", "1d", 0.5, 0.5, 0.5]], "relaxed_in": "r²SCAN", "starting_structure": "a calculated one from the Alexandria database"}, "ground_state": {"method": "r²SCAN", "program": "our DFT code", "energy_above_hull_meV_per_atom": 43, "magnetic_order": "none"}, "notes_on_the_results": {"notes": ["Within 1.5 eV of the Fermi level the density of states, per eV and atom and averaged over about 0.1 eV, is highest (1.53) at the lower end of that range. Within 1.5 eV of the Fermi level it is lowest (0.10) at +1.20 eV."]}, "run_times": {"this_property": ["Our DFT code, r²SCAN single point with density of states (7 atoms, 486 k-points, 2,890-point k-mesh for the density of states): 29 s on 4 vCPUs (AMD EPYC)."]}}